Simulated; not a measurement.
{"formula": "NiAuZn6", "space_group": "C2/m", "property": "plasma frequency and Fermi velocity", "method": {"name": "r²SCAN", "program": "The DFT code and BoltzTraP2 26.3.1", "known_error": "In our tests on 28 metals, its plasma frequencies missed the measured ones by 13% in the median and were mostly too high, most of all in the magnets Fe and FeSn, at 1.7 and 2.6 times the measured."}, "notes": ["BoltzTraP2 interpolated the bands from 524 irreducible k-points. The sums over the Fermi surface are at 300 K, without spin–orbit coupling. The plasma frequency is Drude's, unscreened. All electrons are taken to have one mean free path λ, which isn't calculated. Correlations that make electrons heavier are left out."], "structure": {"cell": {"a": 11.774, "b": 4.356, "c": 4.773, "beta": 113.08}, "sites": [["Ni", "2a", 0, 0, 0], ["Au", "2d", 0, 0.5, 0.5], ["Zn", "4i", 0.1306, 0, 0.7079], ["Zn", "4i", 0.2373, 0, 0.3218], ["Zn", "4i", 0.3802, 0, 0.9067]], "relaxed_in": "r²SCAN", "starting_structure": "a calculated one from the Alexandria database"}, "values": {"plasma_frequency_eV": 6.78, "rms_fermi_velocity_1e5_m_per_s": 10.0, "resistivity_times_mean_free_path_1e-16_ohm_m2": 11.0, "lowest_plasma_frequency_eV": 5.92, "highest_plasma_frequency_eV": 7.58, "resistivity_times_mean_free_path_along_best_axis_1e-16_ohm_m2": 9.19, "resistivity_times_mean_free_path_along_worst_axis_1e-16_ohm_m2": 13.3}, "ground_state": {"method": "r²SCAN", "program": "dft", "energy_above_hull_meV_per_atom": 88, "magnetic_order": "none"}, "notes_on_the_results": {"notes": ["The plasma frequency is 7.58 eV along b, 6.73 normal to the bc plane and 5.92 along c, with a root mean square of 6.78. On their own k-mesh, these sums have 0.25 states per eV and atom at the Fermi level.", "The resistivity times λ is 9.19 × 10⁻¹⁶ Ω m² along b, 11.2 normal to the bc plane and 13.3 along c, with a harmonic mean of 11.0."]}, "run_times": {"this_property": ["r²SCAN single point with band energies, 3 runs (8 atoms, 384 k-points): from 10 s (bands at 216 k-points) to 14 s (bands at 320 k-points) on 16 vCPUs (Intel Xeon), summing to 35 s.", "BoltzTraP2, band interpolation and Boltzmann transport, 2 runs (8 atoms, 5 bands): 10 s (216 irreducible k-points) and 11 s (524 irreducible k-points) on 4 vCPUs (AMD EPYC).", "Together these used 11 vCPU-minutes."]}}